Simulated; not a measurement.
{"material": "amorphous Ti₆₉N₃₁", "nominal_atomic_percent": {"N": 31.0, "Ti": 69.0}, "how_its_cells_were_made": "The learned potential PET-MAD-S 1.6 cooled 6 melts of about 101 atoms (starting temperature 2700 to 2900 K) at 180 to 580 K/ps, with its pressure corrected to DFT's, to 45% of their starting temperature, and then to 300 K in a few ps. VASP, in r²SCAN at one k-point, without spin, then relaxed each glass's atoms and volume at 0 K. Springs keep nitrogen atoms from pairing while a cell is hot, so a real melt might lose that nitrogen as gas. So fast a quench leaves more disorder than a real glass has, and the composition may really crystallise or unmix.", "cell": "Number 3 of 3. One cell's values scatter about the glass's.", "atoms_in_the_cell": {"N": 32, "Ti": 71}, "structure": {"method": "A learned potential's quench, relaxed in r²SCAN by VASP.", "cubic_cell_side_angstrom": 11.06, "positions_angstrom": {"N": [[3.91, 2.12, 5.67], [5.4, 1.52, 3.14], [8.43, 1.34, 0.58], [1.58, 0.95, 3.8], [7.13, 8.05, 8.81], [4.97, 6.93, 5.74], [3.95, 4.35, 0.53], [1.11, 8.4, 9.84], [10.39, 6.26, 9.41], [9.94, 0.03, 8.21], [4.01, 10.31, 4.7], [8.54, 7.67, 4.81], [8.03, 5.6, 7.32], [1.89, 1.94, 7.77], [3.87, 7.24, 2.7], [7.3, 3.97, 5.2], [1.93, 9.29, 2.7], [1.48, 3.65, 5.27], [10.33, 2.73, 3.47], [7.42, 0.06, 8.84], [0.19, 9.85, 0.74], [5.44, 7.16, 0.14], [10.7, 9.84, 4.5], [4.84, 5.15, 7.99], [1.56, 4.18, 9.68], [6.92, 9.66, 5.9], [11.04, 6.85, 3.34], [10.8, 4.39, 0.95], [4.01, 10.0, 7.75], [7.75, 4.94, 10.31], [1.36, 5.97, 7.18], [10.39, 3.69, 7.66]], "Ti": [[8.48, 2.51, 4.41], [1.83, 1.73, 5.79], [8.37, 6.45, 9.15], [5.29, 6.96, 9.19], [4.48, 0.38, 6.42], [1.59, 0.19, 1.77], [10.81, 8.13, 8.39], [10.58, 3.37, 5.49], [1.79, 10.09, 4.62], [10.61, 4.16, 9.79], [4.65, 0.6, 1.42], [6.4, 1.71, 8.39], [8.78, 7.27, 2.73], [3.44, 6.02, 6.87], [0.94, 5.58, 5.05], [6.77, 0.17, 10.79], [0.33, 10.45, 9.83], [6.44, 4.39, 8.87], [9.46, 10.73, 1.01], [10.29, 5.68, 7.32], [3.6, 1.12, 3.86], [1.87, 3.98, 0.6], [6.09, 5.25, 6.3], [2.99, 8.63, 8.91], [7.57, 3.06, 11.03], [4.83, 2.6, 10.59], [7.23, 1.48, 2.3], [8.56, 5.64, 5.23], [3.94, 9.3, 2.87], [1.3, 2.91, 3.29], [0.53, 6.22, 1.5], [8.96, 5.36, 0.72], [8.65, 9.75, 4.42], [9.07, 1.2, 9.66], [7.15, 4.69, 3.13], [4.02, 8.71, 6.1], [6.53, 7.83, 4.8], [4.57, 3.37, 2.26], [3.58, 4.71, 9.56], [4.07, 0.15, 9.51], [10.65, 0.73, 3.84], [3.53, 6.47, 0.86], [6.03, 10.8, 4.34], [5.92, 7.24, 2.17], [5.91, 5.17, 0.35], [8.02, 0.18, 6.78], [1.89, 1.99, 9.75], [10.84, 1.73, 7.68], [2.05, 7.4, 3.47], [7.05, 9.62, 2.06], [10.06, 4.74, 3.1], [8.13, 8.1, 6.86], [3.39, 3.89, 4.94], [10.98, 8.99, 2.59], [10.52, 7.85, 5.02], [1.89, 8.65, 0.61], [8.31, 3.49, 7.07], [1.52, 7.9, 6.57], [8.74, 9.59, 9.1], [4.06, 2.96, 7.57], [1.41, 6.33, 9.38], [10.31, 8.02, 10.98], [7.31, 8.08, 11.01], [5.83, 2.61, 4.92], [4.56, 5.94, 4.01], [4.8, 9.16, 0.19], [1.45, 3.96, 7.56], [10.62, 10.23, 6.54], [6.04, 9.68, 8.27], [2.12, 10.93, 7.64], [10.1, 2.49, 1.32]]}}, "density": {"method": "The volume that VASP's r²SCAN gave after the learned potential's quench.", "known_error": "Against 31 measured amorphous metals it was 3% high on average, and its root-mean-square error in a change was 9%.", "g_per_cm3": 4.72}, "resistivity": {"method": "Calculated by the Kubo–Greenwood formula, in r²SCAN without spin, by our plane-wave PAW DFT code, at 500 eV on a shifted 3×3×3 mesh. The formula's delta function is broadened to a half-width of 0.1 eV at 1/e of its height. The conductivity is averaged over the axes. The structure is VASP's relaxed one, with no thermal motion, so the temperature enters only by the Fermi function. Spin–orbit coupling, localisation beyond the cell, and a real sample's impurities, voids and surfaces are left out.", "known_error": "It narrowly missed our bar on 93 measured amorphous metals with under 40% of Mn, Fe and Co. It was about 10% low on average, and the root-mean-square error of the logarithm was 26% (32% among films), against 53% for one constant. By a split made afterwards, the 71 that are based on transition metals give 21% against 28%, with 83% of clearly different pairs in the right order, where our bar is 85%. All ten that measure over 300 µΩ cm came out at 0.4 to 0.7 of that. Only one of the 93 held nitrogen, and none was a boride or phosphide of an early transition metal.", "cautions": ["Some of these results are doubtful; see the notes after them."], "at_300_k_microohm_cm": 215.0, "at_other_broadenings_microohm_cm": {"0.05 eV": 224.0, "0.2 eV": 216.0, "0.4 eV": 206.0}, "notes_on_the_results": {"cautions": ["In this cell, Bragg reflections are stronger than in most of our glasses, and such partial order can lower the resistivity.", "The ten checked alloys that were calculated at over 200 µΩ cm came out at 0.5 to 1.4 of their measured values, and mostly too low."]}}, "density_of_states": {"method": "Our sums over the same levels, in r²SCAN without spin, by our plane-wave PAW DFT code, each broadened by exp(−x²/s²) with s = 0.15 eV, and counting both spins.", "known_error": "It wasn't checked against measurements. A measured Sommerfeld coefficient is larger than the bare one, by the electrons' coupling to vibrations and spins.", "at_the_fermi_level_per_ev_and_atom": 0.71}, "run_times": ["r²SCAN ground state and Kubo–Greenwood sums in our DFT code (103 atoms): 207 s on 16 vCPUs (AMD EPYC)."]}